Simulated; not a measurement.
{"formula": "ZrPdSb2", "space_group": "P4/nmm", "property": "relaxed structure and formation energy", "method": {"name": "r²SCAN", "program": "dft", "known_error": "On compounds other than oxides and halides in our tests, it missed measured formation enthalpies by 0.06 eV per atom and volumes by 1.6% on average. Its competing phases and elements may have used any of our builds. Put on one zero, their energies agreed within 0.13 meV per atom in nine of ten, but about one magnetic run in fifty ended in another state."}, "notes": ["A learned potential took the relaxation's first steps, and DFT finished it. No distortion of lower symmetry was looked for, except any that an order of spins or orbitals brings, so the crystal may be unstable against one.", "The values with spin–orbit coupling rest on a further run, with no atom moved. All the others leave it out.", "The hull is built from a list of measured and predicted phases of these elements, in the same method. Most of those were relaxed by a learned potential and then loosely by DFT, which in a few left the potential's cell as it was.", "In our tests the cohesive energies of 22 transition metals missed by 0.4 eV per atom on average, and a compound carries its elements' errors in proportion.", "The states at the Fermi level are averaged over about 0.1 eV.", "A label such as Sb1 counts that element's sites, in the structure's order.", "The formation energy is relative to ω-Zr (lower in r²SCAN than its usual form), fcc Pd (ferromagnetic in r²SCAN, unlike the real metal; the moments lower that metal by about 10 meV per Pd atom) and rhombohedral Sb.", "Our list of phases has no other structure of this formula, so none was compared."], "values": {"formation_energy_eV_per_atom": -0.597, "energy_above_hull_meV_per_atom": 103, "cohesive_energy_eV_per_atom": 4.32, "band_gap_eV": 0.0, "states_at_fermi_level_per_eV_per_atom": 0.28, "unenhanced_sommerfeld_coefficient_mJ_per_K2_per_mol_of_atoms": 0.65, "density_g_per_cm3": 8.62, "volume_Å3_per_atom": 21.24, "magnetic_order": "none", "formation_energy_with_spin_orbit_eV_per_atom": -0.593, "band_gap_with_spin_orbit_eV": 0.0, "states_at_fermi_level_with_spin_orbit_per_eV_per_atom": 0.27, "dimensions_of_bonding": 3, "is_polar": false, "nearest_neighbours_Å": {"Pd–Sb": 2.69, "Sb–Sb": 3.0, "Zr–Sb": 3.1}, "neighbours": {"Zr": "8 Sb (4 at 3.10 and 4 at 3.11 Å) and 4 Pd at 3.25 Å [distorted cuboctahedron]", "Pd": "4 Sb at 2.69 Å, 4 Pd at 3.00 Å and 4 Zr at 3.25 Å [cuboctahedron]", "Sb1": "4 Sb at 3.00 Å and 4 Zr at 3.10 Å", "Sb2": "4 Pd at 2.69 Å and 4 Zr at 3.11 Å"}, "lowest_mixture_of_other_formulas": [{"formula": "Zr3Pd4Sb4", "space_group": "I-42m", "share_of_atoms": 0.55, "formation_energy_eV_per_atom": -0.832, "structure_is_from": "OQMD"}, {"formula": "ZrSb2", "space_group": "Pnnm", "share_of_atoms": 0.3, "formation_energy_eV_per_atom": -0.637, "structure_is_from": "the Materials Project"}, {"formula": "PdSb2", "space_group": "Pa-3", "share_of_atoms": 0.15, "formation_energy_eV_per_atom": -0.344, "structure_is_from": "the Materials Project"}], "energy_above_that_mixture_meV_per_atom": 103}, "structure": {"origin_choice": 2, "cell": {"a": 4.248, "c": 9.418}, "sites": [["Zr", "2c", 0.25, 0.25, 0.2607], ["Pd", "2a", 0.75, 0.25, 0], ["Sb", "2b", 0.75, 0.25, 0.5], ["Sb", "2c", 0.25, 0.25, 0.8241]], "relaxed_in": "r²SCAN", "before_relaxation": {"source": "a calculated one from the Open Quantum Materials Database", "space_group": "P4/nmm", "origin_choice": 2, "cell": {"a": 4.278, "c": 9.376}, "sites": [["Zr", "2c", 0.25, 0.25, 0.2587], ["Pd", "2a", 0.75, 0.25, 0], ["Sb", "2b", 0.75, 0.25, 0.5], ["Sb", "2c", 0.25, 0.25, 0.8217]]}}, "notes_on_the_results": {"notes": ["No lower state came from starting with parallel or opposed spins.", "Its electrons could fill whole bands, but these overlap the next by at least 1.38 eV."]}, "run_times": {"relaxation_and_ground_state": ["The learned potential PET-MAD, first guess at the structure, which DFT may not use (8 atoms): 19 s on 4 vCPUs (AMD EPYC).", "r²SCAN single point, 10 runs: from 8 s (8 atoms, 196 k-points, light settings) to 49 s (16 atoms, 98 k-points, spin-polarised, light settings) on 4 vCPUs, summing to 2.9 min.", "r²SCAN single point, 2 runs (16 atoms, 108 k-points, spin-polarised, light settings): 9 to 18 s each on 16 vCPUs.", "r²SCAN relaxation (8 atoms, 216 k-points, 5 steps): 14 s on 4 vCPUs (AMD EPYC).", "r²SCAN single point with band energies (8 atoms, 294 k-points, bands at 144 k-points): 9 s on 16 vCPUs (Intel Xeon).", "r²SCAN single point with density of states (8 atoms, 147 k-points, 1,176-point k-mesh for the density of states): 18 s on 4 vCPUs (Intel Xeon).", "r²SCAN+SOC single point with density of states (8 atoms, 147 k-points, 1,176-point k-mesh for the density of states): 31 s on 16 vCPUs (Intel Xeon).", "Together these used 33 vCPU-minutes."]}}